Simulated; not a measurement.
{"material": "amorphous As₅₀Sb₂₀Te₃₀", "nominal_atomic_percent": {"As": 50.0, "Sb": 20.0, "Te": 30.0}, "how_its_cells_were_made": "A learned potential (a NEP) cooled 6 melts of about 100 atoms (starting temperature 1200 K) at 0.7 K/ps, under 0.3 GPa, and another, PET-MAD, annealed them. VASP, in r²SCAN+rVV10 without spin, then relaxed each glass's atoms and volume at 0 K. The melts were cooled under a load, which was chosen to bring six trial glasses near their measured densities. So fast a quench leaves more disorder than a real glass has, and the composition may really crystallise or unmix.", "cell": "Number 4 of 6. One cell's values scatter about the glass's.", "atoms_in_the_cell": {"As": 50, "Sb": 20, "Te": 30}, "structure": {"method": "A learned potential's quench, last relaxed in r²SCAN+rVV10 by our DFT code.", "cubic_cell_side_angstrom": 14.42, "positions_angstrom": {"As": [[6.04, 12.51, 8.84], [9.68, 0.28, 9.74], [14.04, 4.86, 8.05], [12.3, 2.79, 10.76], [5.98, 4.89, 12.88], [5.43, 3.76, 1.95], [7.46, 6.19, 14.39], [9.91, 3.62, 11.04], [9.4, 9.82, 7.8], [4.1, 7.99, 11.4], [6.95, 14.27, 7.3], [11.81, 11.06, 1.89], [9.74, 1.57, 6.16], [10.83, 5.03, 5.74], [8.85, 6.9, 12.42], [12.86, 6.25, 6.35], [12.67, 2.81, 8.28], [11.76, 11.06, 13.79], [11.84, 10.4, 7.68], [3.67, 13.06, 8.77], [8.83, 12.7, 6.88], [10.8, 2.34, 3.96], [7.06, 0.09, 3.58], [4.29, 9.97, 6.04], [1.58, 1.8, 8.39], [2.75, 10.06, 13.95], [3.92, 1.04, 8.17], [5.51, 13.7, 5.34], [10.46, 0.56, 2.15], [10.63, 5.22, 12.75], [9.06, 4.46, 0.68], [4.89, 11.84, 2.9], [3.09, 12.12, 6.53], [7.22, 5.7, 10.89], [9.9, 12.66, 13.34], [10.76, 14.12, 7.52], [8.71, 3.72, 3.86], [4.48, 10.23, 12.26], [2.82, 9.61, 4.12], [5.12, 4.31, 4.33], [6.82, 2.76, 5.29], [6.51, 8.03, 10.72], [7.38, 9.3, 3.54], [4.27, 6.6, 13.44], [11.98, 0.38, 10.51], [6.23, 11.08, 4.87], [6.64, 13.0, 1.66], [10.4, 3.51, 7.62], [7.68, 2.76, 1.87], [11.61, 14.39, 12.99]], "Sb": [[12.65, 7.85, 8.51], [1.55, 4.36, 1.46], [11.27, 2.19, 0.04], [0.81, 2.23, 11.84], [13.71, 13.14, 14.0], [13.66, 8.02, 3.83], [5.27, 2.15, 10.26], [3.93, 1.49, 5.09], [3.28, 13.25, 11.99], [8.57, 11.11, 1.88], [4.69, 5.82, 7.38], [1.91, 7.15, 4.62], [12.79, 13.59, 2.44], [1.71, 3.85, 6.6], [9.41, 12.16, 10.66], [1.37, 0.25, 4.4], [1.27, 7.6, 10.77], [8.55, 6.56, 6.35], [0.92, 11.02, 7.71], [13.47, 7.47, 14.2]], "Te": [[9.94, 6.31, 2.44], [3.7, 1.66, 12.63], [3.55, 4.77, 9.73], [13.36, 5.51, 1.93], [9.87, 7.44, 9.03], [1.69, 8.28, 7.99], [0.25, 2.86, 4.34], [4.12, 1.45, 2.16], [12.71, 6.34, 11.56], [10.74, 8.17, 0.48], [0.64, 13.88, 11.06], [12.14, 12.33, 5.21], [0.36, 10.78, 4.9], [6.96, 4.02, 7.62], [2.98, 6.7, 2.12], [14.29, 9.97, 1.71], [0.66, 9.99, 12.02], [6.47, 13.84, 11.06], [6.12, 8.21, 8.17], [8.74, 2.08, 12.84], [6.96, 10.14, 13.98], [9.65, 9.05, 5.24], [1.95, 5.31, 13.11], [0.04, 1.72, 0.1], [6.49, 6.56, 4.12], [9.26, 13.12, 4.31], [2.81, 12.6, 0.29], [12.06, 11.19, 10.2], [0.31, 14.35, 7.0], [5.12, 9.52, 1.59]]}}, "density": {"method": "The volume that VASP's r²SCAN+rVV10 gave after the learned potential's quench.", "known_error": "It was about 4% under the measured density in 32 chalcogenide glasses and films.", "g_per_cm3": 5.54}, "thermal_conductivity": {"method": "Calculated by the harmonic theory of Allen and Feldman, in r²SCAN+rVV10 without spin, by our plane-wave PAW DFT code. That relaxed the cell's atoms again at its volume, to 0.003 eV/Å, and found its force constants by perturbation theory, at 300 eV and Γ. They were interpolated to 4×4×4 wavevectors. The long-ranged forces of the Born charges are left out in this cell, where the filled and empty levels at that k-point, which may be a defect's, lie within 0.5 eV, and the levels there are smeared by 0.05 eV. A mode's diffusivity sums its couplings to the others by the heat flux, and we gave that sum's delta function a Gaussian's standard deviation of 0.34 meV, which is four spacings of the lower half of the modes. The modes have Bose–Einstein statistics, and the structure is frozen at every temperature. Anharmonicity, the long free paths of sound waves, any electrons' heat and a film's interfaces are left out.", "known_error": "It usually reads low, and it failed its check on changes. For about 35 chalcogenide glasses and films at room temperature, it gave a median of about 0.75 of the measured value, and 0.6 to 1.15 for eight in ten. Most bulk selenides read about 0.7, as did Ge₂Sb₂Te₅, the best-measured film, while one laboratory's films and two Te-rich glasses mostly read high. It followed the changes among bulk Ge–Ga–Se glasses, but among like tellurides it did worse than assuming none. Other temperatures are unchecked, and many such glasses soften or crystallise below 600 K.", "at_300_k_w_per_m_k": 0.157, "along_x_y_and_z_at_300_k_w_per_m_k": [0.16, 0.161, 0.151], "by_temperature_w_per_m_k": {"100 K": 0.146, "150 K": 0.153, "200 K": 0.155, "250 K": 0.156, "300 K": 0.157, "400 K": 0.158, "500 K": 0.158, "600 K": 0.158}}, "run_times": ["r²SCAN+rVV10 relaxation, perturbation theory and Allen–Feldman sums in our DFT code (100 atoms): 1,127 s on 16 vCPUs (AMD EPYC)."]}